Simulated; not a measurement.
{"formula": "Ba3NiTa2O9", "space_group": "P-3m1", "property": "relaxed structure and ground state", "method": {"name": "r²SCAN+U (U = 2.4 eV on Ni)", "program": "dft", "spin_orbit_shift_from": {"band gap": "r²SCAN+U+SOC", "formation energy": "r²SCAN+U+SOC"}, "in_general": "The crystal is relaxed with density functional theory in a plane-wave PAW code, using r²SCAN+U, with spin. That is r²SCAN, a meta-GGA functional, with Dudarev's U of 1.4 eV on Ti, 1 eV on V, 1 eV on Cr, 1.7 eV on Mn, 2.5 eV on Fe, 2.3 eV on Co, 2.4 eV on Ni, 2.7 eV on Mo and 3 eV on W. DFT starts from a learned potential's guess (PET-MAD or PET-OMat) where that lies near the starting structure, and from the starting structure too where the guess goes far. A few collinear magnetic orders are tried wherever a moment survives, and the relaxation keeps the starting symmetry unless such an order, or an order of the orbitals, lowers it. All this is at 0 K, for perfectly ordered crystals, without zero-point energy, spin–orbit coupling or long-range dispersion forces. Each U acts on the metal's d orbitals, made orthogonal to its neighbours' orbitals. Shinagawa et al. fitted the values to oxides' enthalpies and cathodes' voltages (2026, arXiv:2611.35542), and we refitted V's and Fe's to measured enthalpies, since theirs act on other orbitals and are too strong on these. With a U the d electrons can settle in several states, so the DFT code searches for the lowest within the cell. Where its orbitals have less symmetry than the crystal, the atoms are free to follow. Bonding puts some charge into orbitals that are formally empty, most often under 0.4 of an electron for each orbital and spin, but up to about 0.75 in those that point at the anions around trivalent or tetravalent Mn or Ni. So a d shell's printed occupations add up to more than its ion's count, by about 0.3 for a divalent ion in an oxide, 1 for a trivalent one, 2 for a tetravalent one, and 2 to 4.5 where it is formally empty.", "caveats": ["The reference energies of O₂, F₂, Cl₂ and each metal with a U, and most values of U, were fitted to measured formation enthalpies, which may have included this crystal's."]}, "structure": {"cell": {"a": 5.764, "c": 7.091}, "sites": [["Ba", "1a", 0, 0, 0], ["Ba", "2d", "1/3", "2/3", 0.3387], ["Ni", "1b", 0, 0, 0.5], ["Ta", "2d", "1/3", "2/3", 0.8233], ["O", "3e", 0.5, 0, 0], ["O", "6i", 0.1715, 0.8285, 0.6751]], "relaxed_in": "r²SCAN+U (U = 2.4 eV on Ni)", "starting_structure": "a measured one from the Crystallography Open Database", "before_relaxation": {"space_group": "P-3m1", "cell": {"a": 5.755, "c": 7.075}, "sites": [["Ba", "1a", 0, 0, 0], ["Ba", "2d", "1/3", "2/3", 0.3365], ["Ni", "1b", 0, 0, 0.5], ["Ta", "2d", "1/3", "2/3", 0.8226], ["O", "3e", 0.5, 0, 0], ["O", "6i", 0.1695, 0.8305, 0.6743]]}}, "values": {"volume_Å3_per_atom": 13.6, "density_g_per_cm3": 7.95, "formation_energy_eV_per_atom": -3.144, "band_gap_eV": 3.98, "least_direct_gap_eV": 4.09, "formation_energy_with_spin_orbit_eV_per_atom": -3.142, "band_gap_with_spin_orbit_eV": 3.89, "magnetic_order": "antiferromagnetic", "net_spin_moment_μB_per_formula_unit": 0.0, "largest_atomic_spin_moment_μB": 1.74}, "measured": ["Measured at an unlisted temperature: a = 5.755 Å and c = 7.075 Å (Lufaso, Chemistry of Materials, 2004; COD 4000402). The relaxed volume is 0.5% larger. In the measured cell, the relaxed fractional coordinates put every atom within 0.03 Å of its measured place."], "notes_on_the_results": {"notes": ["Relaxed Ba₃NiTa₂O₉: space group P-3m1, 15 atoms in the primitive cell, 13.60 Å³ per atom, 7.95 g/cm³", "Neighbours: Ba1 has 12 O (6 at 2.87 and 6 at 2.88 Å) [BaO₁₂ cuboctahedron]. Ba2 has 12 O (9 at 2.88 and 3 at 2.92 Å) [BaO₁₂ cuboctahedron]. Ni has 6 O at 2.11 Å [NiO₆ octahedron]. Ta has 6 O (3 at 1.93 and 3 at 2.08 Å) [TaO₆ octahedron]. O1 has 2 Ta at 2.08 Å (180° apart) and 4 Ba (2 at 2.88 and 2 at 2.92 Å). O2 has 1 Ta at 1.93 Å, 1 Ni at 2.11 Å (Ta–O–Ni 177°) and 4 Ba (1 at 2.87 and 3 at 2.88 Å). The shortest Ba–Ta distance is 3.44 Å and Ba–Ni 3.52 Å.", "Formation energy: −3.144 eV per atom, from bcc Ba (space group Im-3m), Ni's fitted energy, bcc Ta (space group Im-3m) and O₂'s fitted energy.", "Magnetism: antiferromagnetic, with no net moment. Spins are opposed in 2/3 of the Ni–Ni pairs at 5.76 Å and in none at 7.09 Å. The spins form alternating (100) layers, 5.0 Å apart. The moments within atomic spheres, whose radii are about 0.4 of each atom's shortest bond and so grow with it, are Ni ±1.74, O2 ±0.03 μB.", "This is the lowest state found from five collinear starts. On the structure relaxed from parallel spins, rougher runs with fewer k-points give the states these energies in meV per Ni, by the share of Ni–Ni pairs that are opposed: this order (2/3 at 5.76 Å and none at 7.09 Å), −1.3; 2/3 at 5.76 Å and all at 7.09 Å, −0.6; none at 5.76 Å and all at 7.09 Å, −0.6; parallel, 0. With the full k-points, and relaxed only where that promised a gain, this state lies 0.8 meV per Ni below parallel spins. This order promised next to none, so its structure is the one to which the parallel start relaxed. The list leaves out the state without moments, which lies at +2719.", "Occupations of the d shells' natural orbitals, out of 1 for each spin, with U = 2.4 eV on Ni: Ni, majority 1.00 × 5 and minority 0.99 × 3, 0.13 × 2.", "Band gap (r²SCAN+U): 3.98 eV, indirect. The least direct gap is 4.09 eV. That is in the zone of the magnetic cell, which is twice as large as the crystal's primitive cell and folds its bands.", "Band gap in r²SCAN+U, with spin–orbit coupling: 3.89 eV, against 3.98 eV without it.", "Spin moments in μB with the coupling (and without it, on the same k-mesh), started from the ground state's own along c: Ni 1.74 (1.74). Orbital moments aren't counted.", "In r²SCAN+U the coupling raises the formation energy by 0.002 eV per atom, to −3.142."]}, "run_times": {"this_calculation": ["r²SCAN+U single point, 7 runs: from 8 s (15 atoms, 36 k-points, light settings) to 55 s (30 atoms, 18 k-points, spin-polarised) on 4 vCPUs (Intel Xeon), summing to 2.8 min.", "r²SCAN+U single point, 4 runs (spin-polarised): from 8 s (15 atoms, 243 k-points) to 61 s (30 atoms, 144 k-points) on 16 vCPUs (AMD EPYC), summing to 1.8 min.", "r²SCAN+U relaxation (15 atoms, 4×4×4 k-mesh, spin-polarised, 5 steps): 7 s on 16 vCPUs (AMD EPYC).", "r²SCAN+U single point with band energies, 2 runs (30 atoms, 144 k-points, spin-polarised): 35 s (bands at 72 k-points) and 36 s (bands at 16 k-points) on 16 vCPUs (AMD EPYC).", "r²SCAN+U+SOC single point with band energies (30 atoms, 18 k-points, bands at 13 k-points): 2.8 min on 16 vCPUs (AMD EPYC).", "Together these used 1.8 vCPU-hours."]}}